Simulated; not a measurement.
{"formula": "LaAgZnGa2", "space_group": "I-4m2", "property": "electric field gradients and quadrupole couplings", "method": {"name": "r²SCAN", "program": "dft", "known_error": "In our tests on 74 crystals, 83 quadrupole couplings of various elements lay typically 10% from the measured ones, and within 25% four times in five, though small ones can be far off."}, "notes": ["The gradients are for atoms at rest. Vzz is the tensor's principal value of largest size. A coupling is the size of eQVzz/h, for the isotope's tabulated quadrupole moment Q (Stone, IAEA, INDC(NDS)-0833, 2021)."], "caution": "Some of these results are doubtful; see the notes after them.", "values": {"sites": {"La": {"Vzz_1e21_V_per_m2": 6.1, "asymmetry": 0.0, "isotope": "139La", "quadrupole_coupling_size_MHz": 30.4, "highest_NQR_line_MHz": 6.51}, "Ag": {"Vzz_1e21_V_per_m2": -3.35, "asymmetry": 0.0}, "Zn": {"Vzz_1e21_V_per_m2": -2.1, "asymmetry": 0.0, "isotope": "67Zn", "quadrupole_coupling_size_MHz": 6.19, "highest_NQR_line_MHz": 1.86}, "Ga": {"Vzz_1e21_V_per_m2": 2.02, "asymmetry": 0.1, "Vzz_axis": "along c (towards a neighbouring Ga)", "isotope": "69Ga", "quadrupole_coupling_size_MHz": 8.36, "highest_NQR_line_MHz": 4.19}}}, "structure": {"cell": {"a": 4.373, "c": 10.624}, "sites": [["La", "2a", 0, 0, 0], ["Ag", "2c", 0, 0.5, 0.25], ["Zn", "2d", 0, 0.5, 0.75], ["Ga", "4e", 0, 0, 0.3832]], "relaxed_in": "r²SCAN", "starting_structure": "a calculated one from the Alexandria database"}, "ground_state": {"method": "r²SCAN", "program": "dft", "energy_above_hull_meV_per_atom": 16, "magnetic_order": "none"}, "notes_on_the_results": {"notes": ["By Löwdin's projections, Ga's p orbital along the axis of Vzz holds 0.85 electrons, and the two across it 0.95 each on average. These counts move charge from anions to cations, so they compare only between sites with like neighbours, and to about 0.03 electron. In our tests an imbalance of under 0.2 electron followed the gradient poorly.", "At La, Ag and Zn, a coarser mesh of k-points may change the gradient by up to a quarter, or by 0.04 × 10²¹ V/m² where it is small."]}, "run_times": {"this_property": ["r²SCAN single point with electric field gradients, 2 runs (5 atoms): 26 s (1,944 k-points) and 51 s (4,000 k-points) on 4 vCPUs (AMD EPYC).", "r²SCAN single point (5 atoms, 864 k-points): 18 s on 4 vCPUs (AMD EPYC).", "Together these used 6.3 vCPU-minutes."]}}